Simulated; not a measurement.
{"formula": "MgCrSe2", "space_group": "P4/mmm", "property": "magnetic moments under pressure", "method": {"name": "r²SCAN, from cells of slightly less and more volume with the shape and atoms relaxed, at 0 K", "program": "dft", "known_error": "In our tests of r²SCAN on three strongly magnetic metals, the net moment's fall with pressure was within 12% of the measured one in two of them, but three times too small in YFe₂, and in 29 crystals whose d ln m/d ln V was 1 or more, another meta-GGA found no magnetic order in half, and typically differed by a factor of two in the rest."}, "notes": ["The remaining notes are on the crystal's structure and ground state.", "Without a U, r²SCAN can turn an insulating sulfide or selenide with moments into a metal, as r²SCAN did GaV₄S₈ in our tests, though most such metals had no gap in HSE06 either.", "r²SCAN can give a metal moments that are too large, or that the real one lacks, and can choose the wrong order.", "r²SCAN puts the magnetic metals Cr, Fe and Co too low in energy beside many of their compounds, so this crystal's energy above the hull may be too high."], "caution": "The crystal's structure or ground state is in some doubt; see the notes after the results.", "values": {"log_moment_slope_with_log_volume": 0.22, "hydrostatic_bulk_modulus_GPa": 73.6}, "structure": {"cell": {"a": 3.815, "c": 5.395}, "sites": [["Mg", "1a", 0, 0, 0], ["Cr", "1d", 0.5, 0.5, 0.5], ["Se", "1b", 0, 0, 0.5], ["Se", "1c", 0.5, 0.5, 0]], "relaxed_in": "r²SCAN", "starting_structure": "a calculated one from the Alexandria database"}, "ground_state": {"method": "r²SCAN", "program": "dft", "energy_above_hull_meV_per_atom": 27, "magnetic_order": "antiferromagnetic"}, "notes_on_the_results": {"notes": ["With 2% less and more volume (steps of 0.02 in ln V), and the shape and atoms relaxed, in the same magnetic order, the pressure changes by +1.53 and −1.41 GPa, which is a bulk modulus of 73.6 GPa. Each 1% of volume changes a by 0.33% and c by 0.33%.", "The integral of the spin density's size, which is 1.06 μB per atom, changes by −0.45% when squeezed and by +0.44% when stretched, so d ln m/d ln V is 0.22.", "The remaining notes are on the crystal's structure and ground state.", "The Cr ions lie on a symmetry axis and, by a rough count from the net moment, may have their d level partly filled, and no run started from a Jahn–Teller distortion that alternates from ion to ion. So r²SCAN could have missed a gap that needs such a distortion, or an order of the orbitals or charges."]}, "run_times": {"this_property": ["r²SCAN relaxation in a fixed cell, 5 runs (8 atoms, 588 k-points, spin-polarised, 1 step): 7 to 10 s each on 16 vCPUs (AMD EPYC), summing to 45 s."]}}